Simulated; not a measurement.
{"formula": "ScZr2Zn", "space_group": "I4/mmm", "property": "optical response and colour of a metal", "method": {"name": "r²SCAN", "program": "dft", "known_error": "In our tests on 21 metals, its reflectance near 633 nm missed the measured one by 4 percentage points in the median, but by 19 to 28 in copper, TiN and AuAl₂, and in an earlier test by 38 in VN."}, "notes": ["The spectrum is that of independent particles, without local fields or spin–orbit coupling. The free electrons' damping isn't calculated, but taken as 0.1 eV. The transitions between bands are smeared by 0.1 eV, and their lifetimes, which would smooth peaks and dips, are left out.", "A reflectance is a flat surface's at normal incidence, and the colour is that of its mirror reflection in daylight. They and ε are means over polarisations. The film is free-standing and has that mean ε, and the sunlight is AM1.5G. The sphere is far smaller than the wavelength, and a value for a range is a mean over photon energy.", "The lowest plasmon is taken as the first energy at which ε₁ rises through zero with an ε₂ under 2, or under 5 if that zero is sharp. The strongest peak of energy loss can lie far higher. Over 8 eV ε₁ often grazes zero, so the plasmon can be many eV wide, and another zero could have counted. Its energy hasn't been tested against measurement."], "structure": {"cell": {"a": 4.576, "c": 16.036}, "sites": [["Sc", "4e", 0, 0, 0.14], ["Zr", "4c", 0, 0.5, 0], ["Zr", "4e", 0, 0, 0.3634], ["Zn", "4d", 0, 0.5, 0.25]], "relaxed_in": "r²SCAN", "starting_structure": "a calculated one from the Alexandria database"}, "values": {"unscreened_plasma_energy_of_free_electrons_eV": 2.71, "least_unscreened_plasma_energy_over_polarisations_eV": 1.74, "polarisation_of_plasmon_and_onset": "across c", "lowest_plasmon_eV": 14.84, "interband_onset_eV": null, "reflectance_percent": {"450 nm": 51, "550 nm": 50, "633 nm": 57, "650 nm": 58}, "permittivity_at_633_nm": {"ε1": -4.4, "ε2": 18}, "interband_ε2": {"0.5 eV": 91, "0.75 eV": 56, "1 eV": 45, "1.25 eV": 35, "1.5 eV": 27, "2 eV": 17, "3 eV": 13, "5 eV": 7.2}, "plasmonic_quality_−ε1/ε2_at_633_nm": 0.25, "colour_CIELAB": {"L*": 77, "a*": 3, "b*": 1, "C*": 3}, "sunlight_absorbed_by_an_opaque_piece_percent": 40, "daylight_through_a_10_nm_film_percent": 27, "width_of_hyperbolic_range_eV": 0.0, "absorption_of_a_small_sphere_in_water_um2_per_um3": {"400 to 700 nm": 17, "700 to 1350 nm": 4.8}, "mean_interband_ε2_from_800_to_2500_nm": 47}, "ground_state": {"method": "r²SCAN", "program": "dft", "energy_above_hull_meV_per_atom": 37, "magnetic_order": "none"}, "notes_on_the_results": {"notes": ["The free electrons' plasma energy is 2.71 eV (3.1 across c and 1.7 along c). The plasmon is given for light polarised across c, where the crystal conducts best. That polarisation's ε₁ first rises through zero at 2.25 eV, but with an ε₂ of 14 that is too damped to count as a plasmon. The lowest zero that is sharp, or has little loss, is the plasmon at 14.84 eV.", "Up to 8 eV, the mean ε₂ of the transitions between bands has a local peak of 4.7 at 7.4 eV. For light polarised across c, the ε₂ of the transitions between bands is already over 1 at 0.3 eV, the lowest energy that is looked at, so no onset is given. A clear window, in which it stays under 1 just above the plasmon, is looked for only where the plasmon lies under 5 eV.", "The absorption of a small sphere of it in water has no strong, clear peak between 0.5 and 5 eV, but rises to 72 μm² per μm³ by 5 eV. The sphere's plasmon needs ε₁ near −3.5 and a small ε₂.", "From 0.3 eV, the lowest energy that is looked at, to 1.02 eV, ε₁ is negative for one polarisation and positive for another, and that is the widest of several such stretches. But to count as hyperbolic it has to be larger in size than ε₂ in both, and no such range is 0.05 eV wide. Within that stretch it comes nearest at 0.30 eV, where ε is −36 + 167i across c and 32 + 152i along c."]}, "run_times": {"this_property": ["r²SCAN single point with independent-particle optics (8 atoms, 400 k-points, 200-point k-mesh for the optics, 127 bands, k·p interpolation between the k-points): 72 s on 4 vCPUs (AMD EPYC)."]}}